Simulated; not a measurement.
{"formula": "TaIrCuAl", "space_group": "F-43m", "property": "band gap", "method": {"name": "HSE06, without phonons or spin–orbit coupling, but for the values that name the coupling", "program": "dft", "known_error": "In our tests on nine compounds of Pd, Pt or Ir without moments, none an oxide, fluoride or chloride, HSE06 missed the measured gap by 0.3 eV on average, either way."}, "notes": ["In our tests on eight semiconductors of Ru or Ir, HSE06's gaps were 0.3 eV wider than measured on average, and r²SCAN's were the nearer in six.", "HSE06's band edges were sought on its k-mesh, at points where the ground state's bands lie at or near their edges, and where its own levels pointed to a narrower gap. So a place that symmetry doesn't fix is usually taken from those bands, and is only rough.", "The change that spin–orbit coupling makes to the gap is from HSE06 made self-consistent with it.", "Coordinates of k are in the reciprocal axes of the conventional cell."], "values": {"band_gap_eV": 0.74, "gap_type": "indirect", "valence_top_at": "L", "conduction_bottom_at": "X", "least_direct_gap_eV": 1.69, "least_direct_gap_at": "near k = (0.67, 0.67, 0)", "band_gap_with_spin_orbit_eV": 0.73, "least_direct_gap_with_spin_orbit_eV": 1.51}, "structure": {"cell": {"a": 6.153}, "sites": [["Ta", "4a", 0, 0, 0], ["Ir", "4c", 0.25, 0.25, 0.25], ["Cu", "4d", 0.75, 0.75, 0.75], ["Al", "4b", 0.5, 0.5, 0.5]], "relaxed_in": "r²SCAN", "starting_structure": "a calculated one from the Open Quantum Materials Database"}, "ground_state": {"method": "r²SCAN", "program": "dft", "energy_above_hull_meV_per_atom": 45, "band_gap_eV": 0.3, "band_gap_with_spin_orbit_eV": 0.3, "magnetic_order": "none"}, "run_times": {"this_property": ["HSE06 single point with band energies, 2 runs (4 atoms, bands at 1 k-point): 6 s (4×4×4 k-mesh) and 7 s (6×6×6 k-mesh) on 16 vCPUs (AMD EPYC).", "HSE06+SOC single point with band energies (4 atoms, 4×4×4 k-mesh, bands at 1 k-point): 19 s on 16 vCPUs (AMD EPYC).", "Together these used 8.5 vCPU-minutes."]}}